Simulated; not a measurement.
{"formula": "Dy3CuSnSe7", "space_group": "P6_3", "property": "phonon spectrum", "method": {"name": "harmonic phonons by finite displacements in r²SCAN", "program": "Our DFT code for the forces and phonopy 4.13 for the interpolation, with our own scripts for the force constants and sums", "known_error": "In our tests of r²SCAN on insulators without moments, the highest optical frequency at Γ, without any longitudinal shift, was typically 1.3% from the measured one (91 crystals) and the entropy at 298 K 1.2% (62), with nine in ten within about 6 and 4%, but one soft polar mode was 30% too low."}, "notes": ["The force constants are from frozen waves at 4 distinct wavevectors, on a superlattice that is at least 13 Å across.", "The LO–TO splitting is from Born charges and ε∞ found by perturbation theory in our DFT code with r²SCAN.", "The optical frequencies at Γ are without the shift of the longitudinal modes.", "The sums over the modes are given whether or not the crystal survives to each temperature, and leave out anharmonicity and thermal expansion.", "The sums also lack the part of the 4f electrons that are held in the core.", "An instability between the calculated wavevectors could be missed, as could a weak one to a uniform strain.", "The Debye temperature is that of a Debye spectrum with the same mean frequency, and can lie far from the usual one, which rests on the sound waves.", "The dispersion's lines are in the reciprocal axes of the conventional cell, and run from Γ up to the wave that doubles the primitive cell. A point with * is interpolated, which is least sure for the lowest branches, and can make a real mode imaginary. At ζ = 0 the longitudinal modes have their shift for that direction.", "Our tests of these vibrations against measurement had no crystal with a partly filled 4f shell in the core.", "The values leave out spin–orbit coupling.", "The remaining notes are on the crystal's structure and ground state.", "Dy is calculated as trivalent, with its 4f electrons held in the core, so their moment and levels are left out. Its PAW file is pslibrary's, regenerated with an added f projector that was set by agreement with VASP.", "r²SCAN puts Cu's and Ag's filled d levels too high, so such a compound's gap is typically 0.6 to 1.1 eV too narrow, and can close.", "The ground state's values with spin–orbit coupling are our DFT code's without it, plus the changes that VASP finds in r²SCAN, since our DFT code can't add it with our PAW files that hold 4f electrons in the core."], "values": {"has_imaginary_modes": false, "highest_frequency_cm-1": 265, "optical_frequencies_at_gamma_cm-1": [26, 44, 48, 48, 60, 60, 63, 66, 67, 67, 68, 71, 71, 74, 74, 80, 80, 81, 81, 83, 83, 88, 90, 90, 101, 106, 113, 123, 123, 123, 123, 123, 123, 129, 129, 132, 132, 133, 136, 138, 138, 140, 144, 144, 146, 146, 146, 146, 152, 159, 165, 169, 169, 173, 173, 191, 196, 201, 207, 238, 238, 239, 239, 243, 243, 248, 248, 259, 260], "highest_longitudinal_frequency_at_gamma_cm-1": 265, "frequencies_at_zone_boundary_cm-1": {"M": [28, 32, 34, 37, 44, 50, 54, 54, 55, 60, 61, 62, 65, 68, 69, 73, 77, 78, 78, 80, 82, 83, 85, 86, 86, 91, 98, 103, 105, 107, 114, 117, 122, 122, 123, 127, 127, 129, 130, 131, 135, 136, 138, 139, 141, 143, 143, 144, 146, 147, 152, 157, 163, 170, 173, 174, 174, 187, 193, 196, 203, 203, 238, 239, 240, 240, 241, 247, 248, 250, 259, 260], "L": [29, 29, 38, 38, 48, 48, 50, 50, 54, 54, 58, 58, 62, 62, 69, 69, 73, 73, 81, 81, 82, 82, 85, 85, 88, 88, 96, 96, 112, 112, 113, 113, 120, 120, 123, 123, 128, 128, 130, 130, 133, 133, 142, 142, 144, 144, 147, 147, 153, 153, 158, 158, 165, 165, 171, 171, 180, 180, 195, 195, 208, 208, 239, 239, 240, 240, 243, 243, 245, 245, 260, 260], "A": [31, 31, 39, 39, 44, 44, 45, 45, 46, 46, 54, 54, 66, 66, 70, 70, 73, 73, 82, 82, 83, 83, 86, 86, 90, 90, 90, 90, 108, 108, 116, 116, 119, 119, 121, 121, 134, 134, 134, 134, 135, 135, 140, 140, 147, 147, 148, 148, 153, 153, 159, 159, 167, 167, 170, 170, 176, 176, 194, 194, 209, 209, 238, 238, 239, 239, 245, 245, 245, 245, 260, 260]}, "dispersion_cm-1": {"(ζ, 0, 0)": {"ζ = 0": [0, 0, 0, 26, 44, 48, 48, 60, 60, 63, 66, 67, 67, 68, 71, 71, 74, 74, 80, 80, 81, 81, 83, 88, 88, 90, 91, 101, 106, 113, 123, 123, 123, 123, 123, 123, 129, 131, 132, 132, 133, 136, 138, 140, 140, 144, 144, 146, 146, 146, 152, 159, 164, 165, 169, 169, 173, 191, 193, 196, 201, 207, 238, 238, 239, 240, 243, 248, 248, 249, 259, 260], "ζ = 1/4*": [18, 19, 29, 34, 44, 49, 50, 53, 57, 60, 63, 64, 66, 70, 71, 72, 77, 78, 78, 80, 81, 83, 84, 87, 87, 90, 93, 101, 107, 113, 116, 119, 122, 122, 124, 126, 128, 129, 131, 132, 134, 136, 138, 139, 140, 143, 144, 145, 146, 147, 152, 157, 164, 167, 170, 171, 174, 190, 192, 196, 202, 205, 238, 239, 239, 240, 242, 247, 248, 249, 259, 260], "ζ = 1/2": [28, 32, 34, 37, 44, 50, 54, 54, 55, 60, 61, 62, 65, 68, 69, 73, 77, 78, 78, 80, 82, 83, 85, 86, 86, 91, 98, 103, 105, 107, 114, 117, 122, 122, 123, 127, 127, 129, 130, 131, 135, 136, 138, 139, 141, 143, 143, 144, 146, 147, 152, 157, 163, 170, 173, 174, 174, 187, 193, 196, 203, 203, 238, 239, 240, 240, 241, 247, 248, 250, 259, 260]}, "(ζ, ζ, 0)": {"ζ = 0": [0, 0, 0, 26, 44, 48, 48, 60, 60, 63, 66, 67, 67, 68, 71, 71, 74, 74, 80, 80, 81, 81, 83, 88, 88, 90, 91, 101, 106, 113, 123, 123, 123, 123, 123, 123, 129, 131, 132, 132, 133, 136, 138, 140, 140, 144, 144, 146, 146, 146, 152, 159, 164, 165, 169, 169, 173, 191, 193, 196, 201, 207, 238, 238, 239, 240, 243, 248, 248, 249, 259, 260], "ζ = 1/3*": [33, 37, 37, 41, 43, 47, 47, 54, 55, 55, 63, 63, 63, 66, 72, 72, 77, 79, 80, 80, 82, 82, 87, 87, 92, 95, 97, 97, 103, 103, 118, 119, 119, 123, 123, 123, 128, 128, 128, 133, 136, 136, 139, 139, 140, 142, 145, 145, 146, 146, 152, 156, 162, 172, 172, 173, 181, 181, 193, 197, 203, 203, 238, 238, 240, 241, 241, 246, 249, 249, 259, 259], "ζ = 1/2": [28, 32, 34, 37, 44, 50, 54, 54, 55, 60, 61, 62, 65, 68, 69, 73, 77, 78, 78, 80, 82, 83, 85, 86, 86, 91, 98, 103, 105, 107, 114, 117, 122, 122, 123, 127, 127, 129, 130, 131, 135, 136, 138, 139, 141, 143, 143, 144, 146, 147, 152, 157, 163, 170, 173, 174, 174, 187, 193, 196, 203, 203, 238, 239, 240, 240, 241, 247, 248, 250, 259, 260]}, "(0, 0, ζ)": {"ζ = 0": [0, 0, 0, 27, 44, 48, 48, 60, 60, 63, 67, 67, 67, 68, 71, 71, 74, 74, 80, 80, 81, 81, 83, 83, 90, 90, 90, 101, 106, 114, 123, 123, 123, 123, 123, 129, 129, 129, 132, 132, 133, 136, 138, 138, 144, 144, 146, 146, 146, 146, 152, 158, 165, 167, 169, 169, 173, 173, 191, 199, 203, 207, 238, 238, 239, 239, 243, 243, 248, 248, 259, 265], "ζ = 1/4*": [23, 24, 33, 40, 41, 45, 45, 48, 52, 57, 57, 58, 66, 66, 70, 70, 73, 73, 80, 81, 84, 85, 86, 88, 89, 90, 91, 100, 105, 110, 115, 117, 120, 122, 123, 125, 132, 132, 133, 134, 135, 139, 139, 141, 141, 144, 146, 148, 151, 152, 157, 158, 166, 166, 169, 170, 174, 175, 192, 196, 207, 207, 238, 238, 239, 239, 243, 244, 247, 247, 259, 263], "ζ = 1/2": [31, 31, 39, 39, 44, 44, 45, 45, 46, 46, 54, 54, 66, 66, 70, 70, 73, 73, 82, 82, 83, 83, 86, 86, 90, 90, 90, 90, 108, 108, 116, 116, 119, 119, 121, 121, 134, 134, 134, 134, 135, 135, 140, 140, 147, 147, 148, 148, 153, 153, 159, 159, 167, 167, 170, 170, 176, 176, 194, 194, 209, 209, 238, 238, 239, 239, 245, 245, 245, 245, 260, 260]}}, "density_of_states": {"bin_width_cm-1": 20, "percent_of_modes": [0, 5, 10, 11, 12, 7, 14, 12, 7, 4, 3, 4, 9, 1]}, "mean_frequency_cm-1": 130, "mean_frequency_by_element_cm-1": {"Dy": 90, "Cu": 133, "Sn": 148, "Se": 144}, "debye_temperature_of_the_mean_frequency_K": 249, "widest_gap_cm-1": 29, "branch_groups": [{"branches": 62, "range_cm-1": [0, 209], "kinetic_energy_percent": {"Se": 59, "Dy": 29}}, {"branches": 8, "range_cm-1": [238, 250], "kinetic_energy_percent": {"Se": 53, "Cu": 27, "Sn": 19}}, {"branches": 2, "range_cm-1": [259, 265], "kinetic_energy_percent": {"Se": 55, "Sn": 45}}], "zero_point_energy_meV_per_atom": 24.1, "vibrational_free_energy_meV_per_atom": {"50 K": 23, "100 K": 17, "200 K": -9, "298 K": -46, "600 K": -203, "1000 K": -471}, "vibrational_entropy_J_per_K_mol_atoms": {"50 K": 6.6, "100 K": 16.8, "200 K": 31.3, "298 K": 40.7, "600 K": 57.8, "1000 K": 70.4}, "isochoric_heat_capacity_J_per_K_mol_atoms": {"50 K": 10.7, "100 K": 18.5, "200 K": 22.9, "298 K": 24.0, "600 K": 24.7, "1000 K": 24.9}, "isochoric_specific_heat_at_298_K_J_per_g_K": 0.235, "mean_on_site_force_constant_N_per_m": {"Dy": 94, "Cu": 93, "Sn": 204, "Se": 111}, "rms_displacement_along_one_axis_at_298_K_Å": {"Dy": 0.111, "Cu": 0.145, "Sn": 0.099, "Se": 0.104}, "rms_displacement_along_one_axis_at_0_K_Å": {"Dy": 0.039, "Cu": 0.055, "Sn": 0.038, "Se": 0.044}, "rms_displacement_by_axis_at_298_K_Å": {"Dy": {"c": 0.118, "perpendicular to c": 0.108}, "Cu": {"c": 0.203, "perpendicular to c": 0.105}, "Sn": {"c": 0.086, "perpendicular to c": 0.105}, "Se": {"c": 0.111, "perpendicular to c": 0.1}}}, "structure": {"cell": {"a": 10.17, "c": 6.505}, "sites": [["Dy", "6c", 0.1554, 0.3584, 0], ["Cu", "2a", 0, 0, 0.394], ["Sn", "2b", "1/3", "2/3", 0.5712], ["Se", "2b", "1/3", "2/3", 0.1829], ["Se", "6c", 0.0795, 0.5576, 0.7521], ["Se", "6c", 0.119, 0.2637, 0.4214]], "relaxed_in": "r²SCAN", "starting_structure": "a calculated one from the Materials Project"}, "ground_state": {"method": "r²SCAN", "program": "our DFT code", "energy_above_hull_meV_per_atom": 30, "magnetic_order_without_4f_moments": "none"}, "notes_on_the_results": {"notes": ["The zone's boundary is listed only where a wave doubles the cell. The softest mode there has 52% of its kinetic energy on Dy, 37% on Se and 12% on Sn, and moves the atoms mostly perpendicular to c. Dy moves furthest."]}, "run_times": {"this_property": ["Our DFT code, r²SCAN single point (24 atoms, 72 k-points): 56 s on 4 vCPUs (AMD EPYC).", "Our DFT code, r²SCAN single point, 108 runs: from 32 s (24 atoms, 72 k-points) to 6.6 min (48 atoms, 36 k-points) on 16 vCPUs, summing to 3.2 h.", "Our DFT code, r²SCAN DFPT permittivity and Born charges with their ground state (24 atoms, 45 k-points, 288-point k-mesh for the field's response in a reduced basis): 22 min on 16 vCPUs (AMD EPYC).", "phonopy, phonon spectrum and thermal properties from given force constants (24 atoms): 5 s on 4 vCPUs (AMD EPYC).", "phonopy, phonon density of states from given force constants (24 atoms): 3 s on 4 vCPUs (AMD EPYC).", "phonopy, phonon dispersion from given force constants (24 atoms): 2 s on 4 vCPUs (AMD EPYC).", "Together these used 57 vCPU-hours."]}}